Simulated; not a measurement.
{"formula": "LaYS2", "space_group": "R-3m", "property": "relaxed structure and formation energy", "method": {"name": "r²SCAN", "program": "dft", "known_error": "On compounds other than oxides and halides in our tests, it missed measured formation enthalpies by 0.06 eV per atom and volumes by 1.6% on average. Its competing phases and elements may have used any of our builds. Put on one zero, their energies agreed within 0.13 meV per atom in nine of ten, but about one magnetic run in fifty ended in another state."}, "notes": ["A learned potential took the relaxation's first steps, and DFT finished it. No distortion of lower symmetry was looked for, except any that an order of spins or orbitals brings, so the crystal may be unstable against one.", "The hull is built from a list of measured and predicted phases of these elements, in the same method. Most of those were relaxed by a learned potential and then loosely by DFT, which in a few left the potential's cell as it was.", "In our tests the cohesive energies of 22 transition metals missed by 0.4 eV per atom on average, and a compound carries its elements' errors in proportion.", "The states at the Fermi level are averaged over about 0.1 eV.", "The formation energy is relative to double hcp La, hcp Y (ferromagnetic in r²SCAN, unlike the real metal; the moments lower that metal by about 40 meV per Y atom) and orthorhombic S₈.", "Our list of phases has no other structure of this formula, so none was compared."], "structure": {"cell": {"a": 3.994, "c": 20.166}, "sites": [["La", "3a", 0, 0, 0], ["Y", "3b", 0, 0, 0.5], ["S", "6c", 0, 0, 0.2428]], "relaxed_in": "r²SCAN", "before_relaxation": {"source": "a calculated one from the Alexandria database", "space_group": "R-3m", "cell": {"a": 4.013, "c": 19.988}, "sites": [["La", "3a", 0, 0, 0], ["Y", "3b", 0, 0, 0.5], ["S", "6c", 0, 0, 0.2435]]}}, "values": {"formation_energy_eV_per_atom": -2.354, "energy_above_hull_meV_per_atom": 0, "cohesive_energy_eV_per_atom": 5.84, "band_gap_eV": 0.0, "states_at_fermi_level_per_eV_per_atom": 0.48, "unenhanced_sommerfeld_coefficient_mJ_per_K2_per_mol_of_atoms": 1.13, "density_g_per_cm3": 5.22, "volume_Å3_per_atom": 23.22, "magnetic_order": "none", "dimensions_of_bonding": 3, "is_polar": false, "nearest_neighbours_Å": {"Y–S": 2.77, "La–S": 2.94}, "neighbours": {"La": "6 S at 2.94 Å and 6 La at 3.99 Å [LaS₆ octahedron, angles 86 to 94°]", "Y": "6 S at 2.77 Å [YS₆ octahedron]", "S": "3 Y at 2.77 Å and 3 La at 2.94 Å"}, "shortest_distances_of_other_pairs_Å": {"Y–Y": 3.99}, "lowest_mixture_of_other_formulas": [{"formula": "LaY2S3", "space_group": "P-3m1", "share_of_atoms": 0.75, "formation_energy_eV_per_atom": -2.325, "structure_is_from": "OQMD"}, {"formula": "LaS", "space_group": "Fm-3m", "share_of_atoms": 0.25, "formation_energy_eV_per_atom": -2.435, "structure_is_from": "the Materials Project"}], "energy_above_that_mixture_meV_per_atom": -2}, "notes_on_the_results": {"notes": ["Through its 6 S, La shares edges with 6 La and 6 Y, and corners with 6 Y. Through its 6 S, Y shares edges with 6 La and 6 Y, and corners with 6 La.", "The relaxed crystal is itself among the listed phases, one built by analogy with a form of LaTmS₂.", "No lower state came from starting with parallel or opposed spins."]}, "run_times": {"relaxation_and_ground_state": ["The learned potential PET-MAD, first guess at the structure, which DFT may not use (4 atoms): 11 s on 4 vCPUs (Intel Xeon).", "r²SCAN single point, 8 runs: from 6 s (4 atoms, 392 k-points, spin-polarised, light settings) to 15 s (8 atoms, 196 k-points, spin-polarised, light settings) on 4 vCPUs (AMD EPYC), summing to 86 s.", "r²SCAN relaxation (4 atoms, 500 k-points, 5 steps): 15 s on 4 vCPUs (AMD EPYC).", "r²SCAN relaxation (4 atoms, 2,704 k-points, 5 steps): 13 s on 16 vCPUs (AMD EPYC).", "r²SCAN single point with band energies (4 atoms, 500 k-points, bands at 266 k-points): 9 s on 4 vCPUs (AMD EPYC).", "Together these used 12 vCPU-minutes."]}}